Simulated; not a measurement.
{"formula": "AuRhSnSe3", "space_group": "Cmcm", "property": "orbital make-up of the electronic states", "method": {"name": "r²SCAN, with Löwdin's projections of the states", "program": "our DFT code", "known_error": "In our tests on 61 crystals, our DFT code and VASP agreed within 0.05 eV on a centre and 1 point on a share nine times in ten, but another choice of orbitals often changes a share by 10 to 60% of itself, and typically moves a centre by 0.1 eV, or by 0.3 for an early metal's d and 0.7 for a metal's p."}, "notes": ["Our DFT code projects the states on free atoms' orbitals, made orthogonal by Löwdin's method, and our own script averages over energy, so counts and shares are approximate.", "A shell's centre is the mean energy of the middle 80% of its filled states, over all its element's atoms, and its marks are the means around their 10% and 90% points. Its count includes its share of the bonds, so a formally empty shell has one too.", "Energies are from the Fermi level, and states are counted down to −12 eV, or −17 for Sn 5s, Sn 5p and Se 4p. A shell may have gaps between its marks, so its centre is a mean and needn't be a level. Weight in a distant band can pull a mark far out, and the centre too.", "Densities of states are of both spins, and are converged to about 5%, except beside narrow peaks and in dips. Those at the Fermi level are averaged over about 0.1 eV, so beside a steep edge they take in its tail.", "The rest of the states lies in shells that aren't named, such as most elements' outer s, or in no orbital, as between the atoms. Most metals' empty p shells aren't projected on, so their neighbours' counts and shares take in part of that weight.", "These states are calculated without spin–orbit coupling, which would split Au 5d, Se 4p and Sn 5p."], "values": {"filled_shells": {"Au 5d": {"electrons_per_atom": 9.6, "centre_eV": -4.26, "lower_mark_eV": -5.6, "upper_mark_eV": -2.5}, "Rh 4d": {"electrons_per_atom": 8.0, "centre_eV": -2.7, "lower_mark_eV": -5.1, "upper_mark_eV": -1.0}, "Sn 5s": {"electrons_per_atom": 1.6, "centre_eV": -6.81, "lower_mark_eV": -9.9, "upper_mark_eV": -1.3}, "Sn 5p": {"electrons_per_atom": 2.1, "centre_eV": null, "lower_mark_eV": null, "upper_mark_eV": -0.9}, "Se 4p": {"electrons_per_atom": 4.4, "centre_eV": -3.58, "lower_mark_eV": -6.2, "upper_mark_eV": -1.0}}, "states_at_the_fermi_level_per_eV_per_atom": 0.37, "mean_states_per_eV_per_atom_in_ranges_from_the_fermi_level": {"−1.5 to 0 eV": 0.56, "−0.3 to 0 eV": 0.45, "0 to 0.3 eV": 0.3, "0 to 1.5 eV": 0.3}, "shares_at_the_fermi_level_percent": {"Se 4p": 46, "Rh 4d": 23, "Au 5d": 10, "Sn 5p": 8, "Sn 5s": 7, "the rest": 7}, "states_at_the_fermi_level_per_eV_per_atom_of_its_element": {"Au 5d": 0.21, "Rh 4d": 0.52, "Sn 5s": 0.15, "Sn 5p": 0.18, "Se 4p": 0.34}}, "structure": {"cell": {"a": 3.803, "b": 14.764, "c": 9.831}, "sites": [["Au", "4c", 0, 0.3168, 0.25], ["Rh", "4a", 0, 0, 0], ["Sn", "4c", 0, 0.6784, 0.25], ["Se", "4c", 0, 0.0442, 0.25], ["Se", "8f", 0, 0.3899, 0.0207]], "relaxed_in": "r²SCAN", "starting_structure": "a calculated one from the Open Quantum Materials Database"}, "ground_state": {"method": "r²SCAN", "program": "our DFT code", "energy_above_hull_meV_per_atom": 90, "magnetic_order": "none"}, "notes_on_the_results": {"notes": ["Part of Sn 5p lies far down, among the s bands, which pull its lower mark down to −11.5 eV, and can pull its centre too, which comes out at −4.21 eV, so neither is given as a value.", "Within 1.5 eV of the Fermi level the density of states, per eV and atom and averaged over about 0.1 eV, is highest (0.98) at the lower end of that range. Within 1.5 eV of the Fermi level it is lowest (0.18) at +0.75 eV."]}, "run_times": {"this_property": ["Our DFT code, r²SCAN single point with density of states (12 atoms, 400 k-points, 2,268-point k-mesh for the density of states): 80 s on 16 vCPUs (AMD EPYC)."]}}